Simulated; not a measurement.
{"formula": "Ba4Co2S4I5", "space_group": "I4/m", "property": "band gap", "method": {"name": "HSE06, without phonons or spin–orbit coupling", "program": "dft", "known_error": "In our tests on 44 magnetic insulators of 3d metals, HSE06 missed the measured gap, mostly an edge of absorption, by 0.7 eV on average, and was usually too wide."}, "notes": ["The least direct gap is taken within one spin.", "HSE06 can hold up moments and open a false gap in a compound that is really a metal, as many with one d electron or a mixed valence are.", "HSE06 with spin–orbit coupling isn't set up here for magnets.", "Spin–orbit coupling, which is left out, may change this gap.", "Coordinates of k are in the reciprocal axes of the conventional cell.", "The remaining notes are on the crystal's structure and ground state.", "r²SCAN+rVV10 can choose the wrong magnetic order, or give one to a crystal that really has none."], "caution": "The crystal's structure or ground state is in some doubt; see the notes after the results.", "values": {"band_gap_eV": 1.65, "gap_type": "between opposite spins", "valence_top_at": "zone-boundary point k = (0.5, 0.5, 0.5)", "conduction_bottom_at": "zone-boundary point k = (1, 0, 0)", "least_direct_gap_eV": 1.98, "least_direct_gap_at": "Γ", "band_gap_with_spin_orbit_eV": null}, "structure": {"cell": {"a": 13.757, "c": 5.083}, "sites": [["Ba", "8h", 0.0577, 0.2501, 0], ["Co", "4d", 0, 0.5, 0.25], ["S", "8h", 0.0999, 0.5844, 0], ["I", "2a", 0, 0, 0], ["I", "8h", 0.2965, 0.3668, 0]], "relaxed_in": "r²SCAN+rVV10", "starting_structure": "a calculated one, made by putting other elements into a structure from the Materials Project or the Crystallography Open Database and relaxing it with the learned potential PET-OMat"}, "ground_state": {"method": "r²SCAN+rVV10", "program": "dft", "energy_above_hull_meV_per_atom": 0, "band_gap_eV": 0.4, "band_gap_with_spin_orbit_eV": 0.39, "magnetic_order": "ferrimagnetic"}, "notes_on_the_results": {"notes": ["The valence top is in the majority spin, and the conduction bottom in the other.", "The remaining notes are on the crystal's structure and ground state.", "In its magnetic order, a distortion shifts atoms by up to 0.02 Å, which is averaged out in the structure that is given."]}, "run_times": {"this_property": ["HSE06 single point with band energies (15 atoms, 24 k-points, bands at 2 k-points, spin-polarised): 2.3 min on 16 vCPUs (Intel Xeon)."]}}